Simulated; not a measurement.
{"molecule": "Mo(O)EtCl", "what": "The cross section and rate for the ionisation of chloro(ethyl)oxomolybdenum by electrons, with its polarisability, in the gas", "formula": "C2H5ClMoO", "ligands": {"Et": "ethyl"}, "about": "Each species is calculated as one molecule in vacuum, in its lowest form found. Molecules are chosen to fill series, and some have never been made.", "note": "Mo(O)EtCl has 1 further Mo–C contact at a bonding distance (2.31 Å) and 1 further Mo–H contact at a bonding distance (1.81 Å).", "series": ["The ions of MoOClX, in the gas", "The ions of MoOₙEtCl, in the gas"], "method": {"structure": "The lowest form found of the neutral, a singlet, from starts that the learned potential OrbMol-v2 proposed. It was relaxed in ωB97X-D3(BJ), in PySCF.", "cross_section": "The binary-encounter-Bethe (BEB) model of Kim and Rudd (Phys. Rev. A 50, 3954), a formula with no fitted constant, on the binding and kinetic energies of Hartree–Fock orbitals from PySCF 2.15.1. Those are in def2-TZVP. The level with the largest share (97%) of the orbital that ωB97X-D3(BJ)'s ion lacks is moved to ωB97M-V's vertical ionisation energy, as is any that lies above that, and the others keep Hartree–Fock's energies, which are often too deep. The rates depend strongly on those levels, so they're rougher than the peak. It's the total over all the ions that a collision gives, but leaves out excitation followed by autoionisation. Orbitals of like energies are listed together. Atoms beyond Ne have that basis uncontracted, and SBKJC core potentials, after Huo and Kim (Chem. Phys. Lett. 319, 576). Ionisation from those cores is left out.", "on_G₀W₀'s_levels": "The same sum, on ωB97X-D3(BJ)'s orbitals in that basis, with their binding energies from PySCF's G₀W₀ (density-fitted, by analytic continuation), and with no level moved. Each estimates a band of the photoelectron spectrum, without spin–orbit coupling, though beyond about 20 eV a real band often breaks up into satellites. Levels that DFT puts deeper than 40 eV only keep DFT's energies, and are marked so. A level's make-up is Löwdin's, in the free atoms' orbitals.", "dipole_and_polarisability": "ωB97M-V without its VV10 term, in PySCF, with all electrons in x2c-TZVPPall and diffuse functions. The polarisability is the electronic part alone, from the dipole in small static fields."}, "checks_against_measurements": ["On 1 measured peak cross section of a transition metal's compound, BEB on Hartree–Fock's levels is off by 0.30 Å² (2.0%), but that is too few to judge. BEB on G₀W₀'s levels is off by 9.7%.", "The rates, and the cross sections away from the peak, aren't checked.", "On 23 measured first photoelectron bands of transition metals' compounds (mostly closed shells), G₀W₀ is off by a mean of 0.25 eV (2.6%) and at most 0.7 eV, which passes the limit of 5% that was set beforehand. Their deeper levels aren't checked.", "On 16 measured polarisabilities (of hydrides, halides, three metallocenes and OsO4), ωB97M-V is off by a mean of 0.31 Å³ (3.6%), which passes the limit of 6% that was set beforehand, as do its trends. It had no case like this one, so this counts as unchecked."], "doubts": ["Some of these results are doubtful; see the notes after them."], "vertical_ionisation_energy_eV": {"ωB97M-V": 7.76, "PBE0-D3(BJ)": 7.55, "r²SCAN-D4": 7.37, "B2GP-PLYP-D3(BJ)": 7.53, "CCSD(T)": 7.67}, "Hartree–Fock_orbitals_[binding_eV,kinetic_eV,electrons]": [[9.5, 47.6, 2, "moved to the ionisation energy"], [10.9, 35.7, 2], [12.4, 27.6, 2], [12.6, 23.8, 2], [13.4, 36.3, 2], [14.2, 47.5, 2], [14.8, 49.9, 2], [15.0, 38.0, 2], [15.4, 52.9, 2], [16.2, 31.2, 2], [17.2, 30.2, 2], [18.2, 25.3, 2], [23.7, 33.5, 2], [28.8, 18.0, 2], [29.2, 34.6, 2], [33.4, 83.1, 2], [52.1, 50.1, 4], [53.6, 49.4, 2], [83.8, 32.8, 2], [306.6, 435.9, 4], [560.1, 794.6, 2]], "BEB_cross_section_Å²": {"8 eV": 0.0419, "10 eV": 0.42, "12 eV": 0.88, "15 eV": 2.18, "20 eV": 5.25, "30 eV": 9.68, "50 eV": 13.4, "70 eV": 14.3, "100 eV": 14.1, "200 eV": 11.3, "500 eV": 6.73, "1000 eV": 4.1}, "its_peak": {"eV": 77, "Å²": 14.4}, "BEB_rate_coefficient_for_Maxwellian_electrons_m³_per_s": {"kT = 2 eV": {"value": 5.5e-16, "with_the_methods'_highest_and_lowest_ionisation_energies": [5.5e-16, 6.7e-16]}, "kT = 3 eV": {"value": 3.5e-15, "with_the_methods'_highest_and_lowest_ionisation_energies": [3.5e-15, 3.9e-15]}, "kT = 5 eV": {"value": 2e-14, "with_the_methods'_highest_and_lowest_ionisation_energies": [2e-14, 2.1e-14]}, "kT = 10 eV": {"value": 1e-13, "with_the_methods'_highest_and_lowest_ionisation_energies": [1e-13, 1e-13]}}, "on_G₀W₀'s_levels": {"G₀W₀_levels_[binding_eV,kinetic_eV,electrons,make-up]": [[7.6, 45.5, 2, "75% Mo 4d"], [10.3, 37.0, 2, "54% C 2p, 23% Mo 4d"], [11.6, 29.5, 2, "85% Cl 3p"], [11.8, 25.1, 2, "82% Cl 3p"], [12.3, 35.7, 2, "62% Cl 3p, 25% O 2p"], [13.2, 44.6, 2, "38% O 2p, 27% C 2p"], [13.5, 58.4, 2, "59% O 2p, 24% Mo 4d"], [13.8, 41.9, 2, "31% O 2p, 27% C 2p"], [13.8, 48.4, 2, "45% O 2p, 22% Cl 3p"], [14.9, 31.4, 2, "58% C 2p, 28% H 1s"], [15.9, 30.5, 2, "57% C 2p, 25% H 1s"], [16.9, 25.8, 2, "63% C 2p, 27% H 1s"], [21.0, 34.4, 2, "37% C 2s, 35% H 1s"], [24.3, 18.6, 2, "82% Cl 3s"], [25.3, 35.1, 2, "53% C 2s, 23% H 1s"], [27.9, 84.9, 2, "80% O 2s"], [46.1, 50.0, 4, "98% Mo 4p", "DFT's"], [47.7, 49.4, 2, "92% Mo 4p", "DFT's"], [73.6, 33.0, 2, "96% Mo 4s", "DFT's"], [280.6, 435.5, 4, "99% C 1s", "DFT's"], [523.9, 793.8, 2, "100% O 1s", "DFT's"]], "BEB_cross_section_Å²": {"8 eV": 0.0706, "10 eV": 0.477, "12 eV": 1.11, "15 eV": 3.0, "20 eV": 6.63, "30 eV": 11.6, "50 eV": 15.5, "70 eV": 16.4, "100 eV": 15.9, "200 eV": 12.7, "500 eV": 7.46, "1000 eV": 4.53}, "its_peak": {"eV": 74, "Å²": 16.4}, "BEB_rate_coefficient_for_Maxwellian_electrons_m³_per_s": {"kT = 2 eV": 7e-16, "kT = 3 eV": 4.5e-15, "kT = 5 eV": 2.5e-14, "kT = 10 eV": 1.2e-13}, "agreement": "Its first level, at 7.63 eV, is 2% below ωB97M-V's vertical ionisation energy. Its peak is 14% above that on Hartree–Fock's levels, and its rate at kT = 3 eV is 28% above theirs."}, "in_ωB97M-V": {"dipole_moment_D": 3.86, "mean_polarisability_Å³": 12.2}, "atoms_in_ωB97X-D3(BJ)_Å": "Mo 0.000 0.000 0.000; O -0.461 -0.481 -1.500; C 0.263 2.295 -0.047; C -1.026 1.780 0.460; H 0.889 2.858 0.644; H 0.230 2.772 -1.023; H 1.115 1.399 -0.283; H -1.898 1.971 -0.155; H -1.231 1.913 1.520; Cl 0.273 -1.409 1.766", "notes_on_the_results": {"doubts": ["The methods disagree on the spin of Mo(O)EtCl: the triplet is lower in PBE0-D3(BJ) and r²SCAN-D4, by up to 0.09 eV. The relaxed Mo(O)EtCl is taken as the singlet in every method."]}, "run_times": ["ωB97X-D3(BJ) relaxations of a neutral species, with its vibrations, and its single points in four functionals and with spin–orbit coupling, and its ions at that structure, its Hartree–Fock orbitals and its dipole in small fields, in PySCF (10 atoms): 925 s on 8 vCPUs (AMD EPYC).", "ωB97X-D3(BJ) single points of a neutral and its cation, with the neutral's Hartree–Fock orbitals and G0W0 levels, in PySCF (10 atoms): 110 s on 4 vCPUs (Intel Xeon)."]}